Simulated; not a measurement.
{"material": "amorphous SiO₂/largely crystalline HfO₂ with an oxide layer of 75% Ga and 25% Tl", "family": "dipole layers between amorphous silica and largely crystalline hafnia", "design": {"dopant": "Tl", "codopant": "Ga", "share": 75}, "added_cations_1e14_per_cm2": {"Ga": 5.44, "Tl": 1.81}, "method": "Learned potentials made this structure. NEP89 quenched the two films, and PET-MAD relaxed them, and then, with every mass set to 25 u, melted the middle of the stack at 5000 K, held it at 3200 K for 4.5 ps, cooled it to 1400 K in 9 ps and then to 100 K, and relaxed it. r²SCAN at 500 eV (PAW, Γ point, dipole correction) then relaxed it for up to 12 steps, towards 0.12 eV/Å. Atoms tagged 0 stayed where the potentials put them, and those tagged 2 moved as one body. The undoped stacks' and crystalline oxides' values were calculated beforehand in the DFT code, with the same PAW files. A threshold shift is the vacuum step of a blank, which is the same stack with a layer of HfO₂, less this stack's.", "check_against_measurements": "This method missed its check: for six elements, differences between mean shifts were 0.32 V off, where 0.25 was allowed and predicting no change gives 0.44. That supports a large change's direction, and not its size. The other quantities are unchecked. No measured shift was compared for Ga. No measured shift was compared for Tl.", "limits": "There is no silicon channel, gate metal or fixed charge, and the layer was put at the interface by hand. The potentials have no explicit long-range electrostatics. PET-MAD's energies favour large dipoles more than r²SCAN's do, so it probably exaggerates differences between layers. The slab's free faces can set its gap. The melt's height is fixed by an assumed volume for each oxide, which the added thickness mostly repeats.", "note": "This is one small glass. Its step scatters from glass to glass by 0.6 to 1.2 V, depending on the layer, so only the mean of many is a prediction. A state's shares are as the DFT code divides it among the atoms, and another division would give other shares.", "zero_of_the_shifts": "The blank only adds HfO₂ to HfO₂, which should shift nothing, yet its vacuum step lies 0.26 ± 0.05 V from that of the stack with no layer, for an unknown cause. So the zero of these shifts is unsure by about that much, and those from the blank were mostly more negative than the measured ones.", "threshold_shift_of_all_cells_V": {"mean": -0.435, "standard_error": 0.077, "cells": 125, "mean_from_the_stack_with_no_layer": -0.174}, "r2SCAN": {"vacuum_step_hafnia_less_silica_eV": -2.786, "slab_gap_eV": 2.851, "highest_filled_state_shares": {"O": 0.94, "Si": 0.04, "Hf": 0.0, "Ga": 0.0, "Tl": 0.01}, "lowest_empty_state_shares": {"O": 0.49, "Si": 0.01, "Hf": 0.09, "Ga": 0.37, "Tl": 0.05}, "threshold_shift_V": 1.142, "largest_force_left_eV_per_angstrom": 0.102, "dopants": {"Ga": {"effective_coordination_number": 3.83, "oxygen_bond_angstrom": 1.862, "share_of_its_oxygens_on_Si": 0.19, "share_of_its_oxygens_on_Hf": 0.56}, "Tl": {"effective_coordination_number": 3.95, "oxygen_bond_angstrom": 2.747, "share_of_its_oxygens_on_Si": 0.5, "share_of_its_oxygens_on_Hf": 0.3}}, "Si_O_Si_bridges": 47, "oxygens_on_one_Si": 3, "O_O_bonds": 0}, "structure_from_the_learned_potentials": {"cell_angstrom": [10.5, 10.5, 29.0], "elements": "O Si Si O O Si Si O O Si O O Si O O O O O Si O O O O O O O O O Si O O Si O O O Si Si O O O Si O O O Si O O Si O O Si Si Si O Si O O O O Si O O Si Si Si O Si Si O O O O O O Hf O Hf Hf O O O O Hf Hf O Hf O O O O O O Hf Hf O O Hf Hf O O Hf O O Hf Hf O O O O Hf Hf O O Hf O O Hf O O O O O Hf O O Hf O Hf O Hf O O O O Hf O O O Hf O O O O Hf Ga Ga O Tl O O O O O O Ga Ga Ga Tl O Ga O O", "tags": "011101000001011010001111010101010000000011110111101000111001010111011001112211222121221112221211221122122221111211211122121212111222221211221121111111111111111111", "positions_angstrom": [[0.079, 10.281, 7.827], [6.34, 1.265, 11.358], [7.147, 5.158, 11.585], [1.149, 3.567, 9.946], [1.404, 2.57, 7.623], [7.148, 3.153, 9.324], [5.028, 10.358, 7.191], [2.867, 2.865, 5.513], [10.083, 4.404, 7.847], [9.795, 4.608, 6.235], [2.537, 8.238, 8.595], [6.147, 2.017, 9.932], [1.362, 2.436, 6.002], [9.148, 8.427, 12.36], [3.627, 10.426, 10.786], [9.0, 10.304, 5.668], [8.498, 6.083, 11.493], [5.268, 10.115, 8.77], [1.043, 3.939, 8.423], [8.203, 4.44, 5.884], [8.744, 9.448, 9.891], [5.753, 6.046, 11.853], [10.307, 2.774, 12.012], [0.604, 8.827, 10.432], [4.459, 1.349, 6.888], [9.91, 0.286, 12.026], [0.972, 0.906, 5.611], [4.81, 8.02, 10.387], [0.024, 10.211, 6.189], [1.817, 4.55, 12.189], [4.045, 9.175, 6.658], [3.553, 0.98, 12.023], [6.815, 3.069, 7.667], [0.403, 8.743, 5.668], [2.076, 5.134, 8.028], [9.358, 0.05, 8.879], [3.682, 5.298, 8.25], [0.218, 3.483, 5.475], [10.279, 6.094, 5.785], [7.656, 1.917, 5.548], [4.465, 6.564, 11.0], [0.429, 6.627, 12.691], [7.408, 4.222, 12.903], [3.171, 0.188, 13.37], [0.621, 7.326, 6.408], [4.038, 5.51, 9.828], [5.027, 1.687, 12.258], [4.945, 9.618, 10.262], [6.176, 10.148, 11.176], [2.228, 7.192, 6.198], [9.756, 9.39, 11.219], [4.264, 2.882, 6.359], [7.805, 0.562, 6.413], [8.265, 0.832, 7.958], [9.274, 1.796, 11.125], [2.372, 2.047, 11.767], [6.774, 4.567, 10.092], [6.435, 10.212, 6.409], [4.238, 3.925, 7.616], [1.663, 6.111, 11.783], [4.31, 6.599, 7.496], [1.304, 6.422, 10.226], [3.308, 7.849, 7.206], [1.291, 3.202, 11.486], [1.128, 7.763, 9.306], [10.085, 1.101, 9.843], [7.058, 3.302, 6.096], [9.295, 6.859, 12.701], [5.427, 8.859, 14.777], [5.545, 3.432, 5.479], [0.199, 7.421, 7.993], [8.597, 2.902, 9.986], [9.64, 7.192, 19.831], [0.415, 7.506, 15.73], [4.146, 3.744, 22.0], [0.264, 3.747, 23.474], [5.73, 9.006, 19.396], [3.207, 7.189, 18.122], [5.561, 5.499, 21.517], [3.031, 5.494, 21.712], [2.705, 0.243, 23.522], [7.039, 8.862, 17.53], [6.809, 1.993, 23.1], [0.501, 5.462, 19.366], [8.283, 5.495, 21.712], [6.81, 8.993, 23.1], [1.729, 5.27, 17.559], [1.658, 0.232, 19.564], [5.55, 0.823, 15.566], [7.955, 7.243, 23.524], [5.514, 3.747, 23.472], [5.558, 1.997, 21.514], [3.077, 3.691, 18.273], [1.56, 8.992, 23.101], [6.932, 0.199, 19.471], [1.679, 3.771, 19.704], [1.56, 5.493, 23.102], [4.147, 7.244, 22.001], [4.329, 2.028, 17.912], [10.236, 4.385, 15.128], [1.56, 1.993, 23.1], [0.264, 0.247, 23.473], [4.337, 9.01, 17.982], [9.397, 3.744, 22.0], [9.396, 7.246, 22.0], [0.263, 7.249, 23.476], [0.309, 1.998, 21.516], [9.614, 3.822, 19.728], [9.674, 0.271, 19.843], [8.354, 7.268, 18.215], [5.793, 5.499, 19.394], [3.032, 8.993, 21.712], [9.67, 5.621, 17.72], [8.289, 3.785, 18.021], [7.955, 0.243, 23.523], [7.729, 3.566, 15.788], [8.447, 0.28, 18.12], [7.062, 2.028, 17.749], [2.705, 7.241, 23.524], [3.032, 1.996, 21.711], [6.954, 7.322, 19.633], [8.282, 8.995, 21.712], [3.06, 0.261, 18.081], [2.706, 3.743, 23.525], [1.669, 7.13, 19.531], [9.396, 0.245, 21.999], [4.399, 0.273, 19.828], [5.726, 1.977, 19.381], [7.18, 5.58, 17.823], [4.145, 0.245, 21.999], [5.513, 0.248, 23.473], [0.311, 5.499, 21.517], [8.282, 1.995, 21.71], [5.513, 7.247, 23.475], [0.516, 8.965, 19.412], [0.31, 8.997, 21.516], [1.82, 8.934, 17.855], [7.81, 1.548, 11.948], [6.81, 5.493, 23.101], [5.56, 8.997, 21.517], [4.459, 7.223, 19.842], [4.405, 3.711, 19.871], [7.956, 3.743, 23.524], [0.5, 1.996, 19.364], [4.198, 10.272, 14.766], [1.879, 8.522, 15.973], [4.327, 5.404, 17.973], [5.115, 6.344, 14.731], [8.622, 6.437, 14.111], [2.775, 10.206, 15.972], [9.547, 9.012, 17.991], [1.867, 2.046, 17.813], [3.174, 6.726, 12.028], [3.202, 7.266, 16.13], [8.536, 4.582, 14.363], [0.402, 5.727, 16.115], [6.617, 9.643, 15.858], [0.263, 1.057, 14.24], [6.917, 3.734, 19.531], [6.984, 1.912, 15.841], [8.076, 0.319, 15.98], [9.569, 2.003, 17.902]]}, "structure_after_r2SCAN": {"cell_angstrom": [10.5, 10.5, 29.0], "elements": "O Si Si O O Si Si O O Si O O Si O O O O O Si O O O O O O O O O Si O O Si O O O Si Si O O O Si O O O Si O O Si O O Si Si Si O Si O O O O Si O O Si Si Si O Si Si O O O O O O Hf O Hf Hf O O O O Hf Hf O Hf O O O O O O Hf Hf O O Hf Hf O O Hf O O Hf Hf O O O O Hf Hf O O Hf O O Hf O O O O O Hf O O Hf O Hf O Hf O O O O Hf O O O Hf O O O O Hf Ga Ga O Tl O O O O O O Ga Ga Ga Tl O Ga O O", "tags": "011101000001011010001111010101010000000011110111101000111001010111011001112211222121221112221211221122122221111211211122121212111222221211221121111111111111111111", "positions_angstrom": [[0.079, 10.281, 7.827], [6.246, 1.272, 11.366], [7.083, 5.167, 11.419], [1.013, 3.626, 9.955], [1.404, 2.57, 7.623], [7.098, 3.144, 9.302], [5.028, 10.358, 7.191], [2.867, 2.865, 5.513], [10.083, 4.404, 7.847], [9.795, 4.608, 6.235], [2.537, 8.238, 8.595], [6.067, 2.056, 9.957], [1.362, 2.436, 6.002], [9.062, 8.357, 12.328], [3.554, 10.476, 10.663], [9.0, 10.304, 5.668], [8.482, 6.023, 11.388], [5.268, 10.115, 8.77], [1.043, 3.939, 8.423], [8.203, 4.44, 5.884], [8.715, 9.437, 9.866], [5.741, 6.09, 11.766], [10.224, 2.735, 12.032], [0.564, 8.807, 10.439], [4.459, 1.349, 6.888], [9.801, 0.237, 12.022], [0.972, 0.906, 5.611], [4.695, 8.047, 10.387], [0.024, 10.211, 6.189], [1.724, 4.538, 12.211], [4.045, 9.175, 6.658], [3.433, 0.996, 11.913], [6.815, 3.069, 7.667], [0.403, 8.743, 5.668], [2.076, 5.134, 8.028], [9.358, 0.05, 8.879], [3.682, 5.298, 8.25], [0.218, 3.483, 5.475], [10.279, 6.094, 5.785], [7.656, 1.917, 5.548], [4.41, 6.58, 10.974], [0.368, 6.614, 12.668], [7.239, 4.12, 12.654], [2.902, 0.161, 13.173], [0.621, 7.326, 6.408], [4.0, 5.503, 9.833], [4.908, 1.662, 12.255], [4.877, 9.634, 10.236], [6.082, 10.152, 11.192], [2.228, 7.192, 6.198], [9.693, 9.34, 11.208], [4.264, 2.882, 6.359], [7.805, 0.562, 6.413], [8.265, 0.832, 7.958], [9.188, 1.752, 11.14], [2.313, 2.104, 11.645], [6.73, 4.62, 9.924], [6.435, 10.212, 6.409], [4.238, 3.925, 7.616], [1.616, 6.095, 11.772], [4.31, 6.599, 7.496], [1.306, 6.428, 10.22], [3.308, 7.849, 7.206], [1.181, 3.214, 11.471], [1.122, 7.769, 9.298], [10.045, 1.111, 9.86], [7.058, 3.302, 6.096], [9.223, 6.784, 12.638], [5.097, 8.596, 14.444], [5.545, 3.432, 5.479], [0.199, 7.421, 7.993], [8.503, 2.876, 10.042], [9.218, 6.928, 19.455], [0.014, 7.325, 15.491], [3.724, 3.491, 21.619], [-0.158, 3.494, 23.093], [5.333, 8.755, 19.012], [2.792, 6.93, 17.756], [5.14, 5.246, 21.136], [2.61, 5.241, 21.331], [2.284, -0.01, 23.142], [6.659, 8.628, 17.165], [6.388, 1.74, 22.719], [0.092, 5.214, 18.995], [7.862, 5.241, 21.331], [6.389, 8.74, 22.72], [1.352, 5.051, 17.225], [1.247, -0.014, 19.207], [5.243, 0.565, 15.268], [7.534, 6.989, 23.143], [5.093, 3.494, 23.091], [5.137, 1.744, 21.134], [2.673, 3.444, 17.898], [1.139, 8.738, 22.721], [6.522, -0.047, 19.102], [1.273, 3.522, 19.331], [1.139, 5.24, 22.722], [3.726, 6.991, 21.62], [3.933, 1.782, 17.536], [10.05, 4.117, 14.798], [1.139, 1.74, 22.719], [-0.157, -0.006, 23.093], [3.944, 8.75, 17.615], [8.976, 3.491, 21.619], [8.975, 6.992, 21.62], [-0.158, 6.995, 23.095], [-0.112, 1.745, 21.136], [9.205, 3.579, 19.365], [9.261, 0.025, 19.477], [7.95, 7.018, 17.83], [5.389, 5.253, 19.011], [2.611, 8.74, 21.331], [9.273, 5.365, 17.339], [7.89, 3.538, 17.661], [7.534, -0.01, 23.142], [7.493, 3.304, 15.468], [8.049, 0.03, 17.761], [6.675, 1.785, 17.387], [2.284, 6.988, 23.144], [2.61, 1.743, 21.33], [6.548, 7.073, 19.251], [7.861, 8.742, 21.331], [2.663, 0.014, 17.73], [2.285, 3.49, 23.145], [1.252, 6.884, 19.171], [8.974, -0.008, 21.618], [3.988, 0.022, 19.454], [5.32, 1.731, 18.995], [6.777, 5.326, 17.458], [3.724, -0.008, 21.618], [5.092, -0.005, 23.092], [-0.11, 5.245, 21.137], [7.861, 1.742, 21.329], [5.092, 6.994, 23.095], [0.106, 8.717, 19.041], [-0.111, 8.744, 21.135], [1.432, 8.7, 17.516], [7.72, 1.505, 11.983], [6.389, 5.24, 22.721], [5.139, 8.744, 21.136], [4.046, 6.968, 19.469], [3.985, 3.46, 19.495], [7.535, 3.49, 23.144], [0.103, 1.747, 18.991], [3.889, 10.016, 14.49], [1.501, 8.311, 15.625], [3.932, 5.155, 17.598], [4.785, 6.068, 14.481], [8.499, 6.244, 13.989], [2.422, 9.959, 15.648], [9.148, 8.766, 17.638], [1.467, 1.791, 17.451], [3.141, 6.679, 12.05], [2.796, 7.026, 15.765], [8.353, 4.357, 14.084], [0.059, 5.535, 15.77], [6.326, 9.401, 15.467], [0.106, 1.087, 14.236], [6.499, 3.484, 19.164], [6.68, 1.673, 15.474], [7.77, 0.086, 15.62], [9.18, 1.752, 17.546]]}, "run_times": ["melt and quench of 2 cells with the learned potential PET-MAD, 64 runs (162 atoms): 3,101 to 7,456 s each on 4 vCPUs (AMD EPYC, Intel Xeon).", "r²SCAN relaxation, 126 runs (162 atoms): 112 to 1,014 s each on 16 vCPUs (AMD EPYC, Intel Xeon).", "HSE06 single point, 4 runs (162 atoms): 435 to 557 s each on 16 vCPUs (AMD EPYC)."]}